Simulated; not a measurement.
{"material": "amorphous Al₃₄Sr₂₇Si₂₀Mg₁₉ oxide", "family": "silicate, aluminate and oxynitride glasses", "design": {"Al": 34, "Mg": 19, "Sr": 27, "La": 0, "Y": 0, "Sc": 0, "Ta": 0, "Ti": 0, "nitrogen": 0}, "nominal_atomic_percent": {"Al": 14.35, "Sr": 11.39, "Si": 8.44, "Mg": 8.02, "O": 57.81}, "method": "A learned potential (a NEP fitted to r²SCAN) cooled 15 melts of about 402 atoms from 3476 K at 7 K/ps in LAMMPS. Its dynamics became unstable in 1 more. Anions were kept from pairing in the melts, and any percentage of N in the name is of the anions. The densities and neighbours are the potential's, at 300 K, over the 15 that stayed amorphous. The mean coordination counts the anions around a cation, which lie within 2.4 Å of Al, 2.7 Å of Mg, 2.1 Å of Si and 3.3 Å of Sr. The neighbours are counted in the same way. The rest are means over small cells, which the potential quenched faster. r²SCAN in the DFT code relaxed the atoms without spin, in a cell whose volume the potential had set, and HSE06 was run on the result. A gap lies between a cell's highest filled and lowest empty levels at Γ, so tail and defect states count. The formation energy is from the elements' crystals and O₂ and N₂ molecules, with no correction. The quench is many orders of magnitude faster than any real melt's, and the glass has no hydrogen or pores, so a deposited film may be denser or lighter. This composition may crystallise or unmix when it is really melted.", "check_against_measurements": {"summary": "This method's density was compared with 56 measurements on bulk silicate, aluminate and oxynitride glasses, of which 23 were new after the potential's last refit. It was 4% low on average and 11% low at worst, in the only glass with Ta, and a change between two glasses was off by 3.7% (root mean square). Only one glass had Ti, and every one with nitrogen also had Mg, Sr, Sc, Y or La. The number density is the same quantity over the known mean mass, so it has the same errors. No deposited film was compared, and nor was any gap, formation energy or coordination number.", "properties": {"density": {"bar": "met", "least_change_taken_as_resolved": "8%"}, "number density": {"bar": "met", "least_change_taken_as_resolved": "8%"}}}, "density_g_per_cm3": {"mean": 3.284, "standard_error": 0.007}, "atoms_per_nm3": {"mean": 72.109, "standard_error": 0.162}, "mean_coordination": {"mean": 4.972, "standard_error": 0.008}, "formation_energy_ev_per_atom": {"mean": -3.108, "standard_error": 0.003}, "r2scan_gap_ev": {"mean": 3.857, "standard_error": 0.108}, "hse06_gap_ev": {"mean": 4.894, "standard_error": 0.106}, "each_glass_density_g_per_cm3": [3.274, 3.29, 3.244, 3.277, 3.297, 3.282, 3.329, 3.241, 3.29, 3.251, 3.285, 3.323, 3.303, 3.275, 3.296], "neighbours": {"Al": {"O": {"number": 4.066, "distance_angstrom": 1.777}}, "Mg": {"O": {"number": 4.6, "distance_angstrom": 2.063}}, "Si": {"O": {"number": 4.002, "distance_angstrom": 1.638}}, "Sr": {"O": {"number": 7.092, "distance_angstrom": 2.694}}}, "small_cells": {"asked": 6, "relaxed": 6, "with_hse06": 6, "whose_relaxation_ended_early": 0, "with_crystalline_order": 0}, "run_times": ["a learned potential's quench at 7 K/ps in LAMMPS, 4 melts to a run, 4 runs (403 atoms): 3,162 to 3,589 s each on 4 vCPUs (AMD EPYC, Intel Xeon).", "a learned potential's quench of 6 small cells in LAMMPS (81 atoms): 229 s on 4 vCPUs (AMD EPYC).", "r²SCAN relaxation, 6 runs (81 to 83 atoms): 19 to 75 s each on 16 vCPUs (AMD EPYC, Intel Xeon).", "r²SCAN single point, 6 runs (81 to 83 atoms): 5 to 15 s each on 16 vCPUs (AMD EPYC, Intel Xeon).", "HSE06 single point, 6 runs (81 to 83 atoms): 14 to 27 s each on 16 vCPUs (AMD EPYC, Intel Xeon)."]}